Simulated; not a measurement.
{"formula": "Ac6ReO12", "space_group": "R-3", "property": "magnetic ground state among collinear orders", "method": {"name": "r²SCAN", "program": "dft", "known_error": "On insulators without a U in our tests, it told rightly whether a magnet has a net moment or is an antiferromagnet in 124 of 135, missed measured ordered moments by 0.4 μB on average, and gave an order to 9 of 22 that really have none."}, "notes": ["The moments are spins alone, and a site's is that within a sphere whose radius is about 0.4 of its atom's shortest bond. That holds only a third to three quarters of a 4d or 5d ion's spin.", "The values with spin–orbit coupling rest on a further run, with no atom moved and the spins started along c. All the others leave it out.", "The magnetic orders were compared without spin–orbit coupling, which is strong on Re, and can change which is lowest."], "caution": "Some of these results are doubtful; see the notes after them.", "values": {"magnetic_order": "ferromagnetic", "kind_of_order_is_decided_in_this_method": false, "net_moment_μB_per_formula_unit": 1.0, "magnetisation_T": 0.035, "site_moments_μB": {"Re": 0.46}, "with_spin_orbit": {"sizes_of_spin_moments_μB": {"Re": 0.41}, "net_spin_moment_μB_per_formula_unit": 0.88}, "without_it_on_the_same_k_points": {"sizes_of_spin_moments_μB": {"Re": 0.46}, "net_spin_moment_μB_per_formula_unit": 1.0}, "list_of_orders": [{"order": "parallel spins", "energy_meV_per_magnetic_atom": 0}, {"order": "spins opposed in 1/3 of the Re–Re pairs at 7.03 Å", "energy_meV_per_magnetic_atom": 0.0}, {"order": "spins opposed in 2/3 of the Re–Re pairs at 7.03 Å", "energy_meV_per_magnetic_atom": 0.2}, {"order": "spins opposed in all of the Re–Re pairs at 7.03 Å", "energy_meV_per_magnetic_atom": 0.4}]}, "structure": {"cell": {"a": 10.646, "c": 10.222}, "sites": [["Ac", "18f", 0.0496, 0.2555, 0.6514], ["Re", "3a", 0, 0, 0], ["O", "18f", 0.0394, 0.171, 0.8979], ["O", "18f", 0.0404, 0.2289, 0.4062]], "relaxed_in": "r²SCAN", "starting_structure": "a calculated one from the Alexandria database"}, "ground_state": {"method": "r²SCAN", "program": "dft", "energy_above_hull_meV_per_atom": 41}, "notes_on_the_results": {"notes": ["By their coarse meshes of k-points, the list's energies can be several meV off.", "The magnetic order is undecided, since the lowest states are too close to rank with confidence. One of them has opposed spins and no net moment, and the values are for another. The spins lie 7.0 Å or more apart and hardly couple, so they would be paramagnetic at all but the lowest temperatures.", "This is the lowest state found from five collinear starts. The list's distances and energies, per Re, are from rougher runs with fewer k-points, on the structure relaxed from parallel spins. With the full k-points, and relaxed only where that promised a gain, the best other state lies within 0.1 meV per Re of it. The gap depends on the order: in r²SCAN and on the same k-points, another state, with opposed spins and no net moment, has a gap that is 0.06 eV wider. In the rougher runs, an opposed order at +0.4 meV per Re has a gap in r²SCAN that is 0.12 eV wider than parallel spins'. The list leaves out the state without moments, which lies at +333.", "Without a U, the gap in r²SCAN of a compound with moments on an open d shell can be several times too narrow."]}}